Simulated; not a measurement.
{"fragment": "COOH", "formula": "CHO2", "covered_by": "I*, 6 in the cell, or 5.4 a nm²", "face": "Mo(321)", "about": "Part of a network of reactions for the thermal atomic layer deposition of Mo on itself. The slab was cut from the crystal at rev-vdW-DF2's lattice (a = 3.149 Å), and is 8.2 Å thick, with its lowest 45% of atoms held. It has narrow (110) terraces, between close-packed steps. In rev-vdW-DF2's tests of this slab with Cl, CO and an adatom, a finer k-mesh than the energies' moved an energy of adsorption by up to 0.02 eV (0.9%), a wider cell (where the site was the same) by 0.010 eV (0.5%), and more held layers by 0.007 eV (0.4%), where the percentages are of those energies' mean size.", "method": "Plane-wave PAW DFT in our DFT code. rev-vdW-DF2 made the structures and vibrations, from starts that learned potentials proposed, and r²SCAN+rVV10, optB88-vdW and RPBE are single points on those structures. optB88-vdW is close kin to rev-vdW-DF2, so their agreement shows little. RPBE has no dispersion, so it binds large fragments too weakly, to the slab and to each other. A star marks what is adsorbed. Energies are electronic, with no zero-point energy unless they say so. PET-MAD ran with D3 dispersion. The slab is Mo66, with its lowest 30 atoms held, in a cell of 1.11 nm² by 25 Å, with a dipole correction. Its k-mesh is 2×2 shifted for structures and 3×3 for energies, which are extrapolated from a Gaussian smearing of 0.2 eV. Each energy had a search for lower electronic states. rev-vdW-DF2's also tested for a magnet, and the other methods have spin only where it found one. In a bond or a structure the slab's atoms are marked (s) and the layer's (l), and z is from the slab's highest atom under the layer alone. Atoms count as bonded within 1.22 times the sum of their covalent radii plus 0.1 Å, and hollows of different stacking aren't told apart. Wavenumbers are with the slab held still, so by the reduced mass the stretch of a bond to one of its atoms is too low, by up to about half where that atom is much the lighter. The layer is held still too, so the stretch of a heavy atom's bond to one of its light atoms can be several times too low. The layer's copies are spectators, and whatever the equation names is added to them. Every structure has that same count, which stay whole on the slab but are arranged anew, and its energy is taken against the layer alone, as its own search arranged it, which needn't be the lowest way. What is added can squeeze the spectators into the rest of a small cell, which can cost more than on a wide face at this coverage. Only a metal atom that is added, bare or in a complex, may bond to spectators, and not if one of its ligands is their like. Any other bond to one counts as another species, and so as another step. Whether such a layer would form, or last at a process's temperature, isn't tested here.", "the_layer_alone_in_rev-vdW-DF2": {"copies_by_their_bonds": {"I to 3 Mo": 3, "I to 2 Mo": 3}}, "known_errors": ["Against 9 binding energies of H, O and small molecules on Ru, Rh and Ir, derived from measurements, the mean absolute error was 0.33 eV (29% of the mean size) in rev-vdW-DF2, 0.49 (43%) in r²SCAN+rVV10, 0.33 (29%) in optB88-vdW and 0.29 (25%) in RPBE. In rev-vdW-DF2, all of them were too strong. RPBE's error is mostly that of NH₃ and two alkanes, which it binds too weakly or not at all. In rev-vdW-DF2, 7 differences between them of over 0.2 eV (0.61 on average) were 25% off, and 100% had the right sign. So rev-vdW-DF2 missed our pass mark (0.2 eV and 25%, with differences under 50% off and 85% right in sign). Trends between faces are barely tested. No measured case had a halogen, a precursor or a large ligand, or was on Mo or a compound.", "That check is of clean faces. Among spectators only two values were checked, water's binding among O on Ru and CO's barrier to burning among O on Rh (with 0.44 of a layer, against the measured 0.5), and the mean absolute error was 0.18 eV (20% of the mean size) in rev-vdW-DF2, 0.33 (37%) in r²SCAN+rVV10, 0.18 (21%) in optB88-vdW and 0.27 (30%) in RPBE. These are too few for a pass.", "A lower arrangement may exist. A fragment that is no step's reactant has seldom had such a start.", "Of 161 random states and tops on covered faces, a search twice as long from another seed found one lower by over 0.1 eV for 29 (18%), by 1.12 eV at most, and only a higher one for 25. It found one for 1 of the 2 that had none.", "In 14 random cases with no spin in the narrower cells, VASP's r²SCAN+rVV10 gave the saddles' heights over their two ends within 0.008 eV of this program's on average (1.0% of their mean size), and 0.04 eV at worst."], "search": "The learned potential PET-MAD relaxed 68 starts, and then 32 changes to the lowest. Some were set aside, as it bonded to a spectator (13 starts); it broke up (4 starts). Another learned potential relaxed the lowest again. DFT relaxed 5 of the proposed structures.", "reaction": "2 H2O(g) + CH4(g) → COOH* + 3.5 H2(g)", "its_energy_eV": {"covered": {"rev-vdW-DF2": 1.39, "r²SCAN+rVV10": 1.48, "optB88-vdW": 1.37, "RPBE": 2.6, "range": "1.23 eV, 72% of their mean size (0.11 eV without RPBE)", "signs": "agree"}, "clean": {"rev-vdW-DF2": 0.37, "r²SCAN+rVV10": 0.41, "optB88-vdW": 0.31, "RPBE": 1.22}}, "rise_from_the_clean_face_eV": {"rev-vdW-DF2": 1.02, "r²SCAN+rVV10": 1.06, "optB88-vdW": 1.05, "RPBE": 1.38, "range": "0.36 eV, 32% of their mean size (0.04 eV without RPBE)", "signs": "agree"}, "in_rev-vdW-DF2": {"bonded": "O to 2 Mo; C to 2 Mo", "bonded_on_the_clean_face": "O to 2 Mo; C to 2 Mo", "bonds_to_the_slab_Å": {"O1–Mo(s)": [2.14, 2.15], "C2–Mo(s)": [2.14, 2.5]}, "own_bonds_Å": {"O1–C2": 1.35, "C2–O3": 1.35, "O3–H4": 0.98}, "bader_charge_e": -0.89, "bader_charges_e": {"O1": -1.11, "C2": 0.75, "O3": -1.08, "H4": 0.56}, "work_function_eV": {"the_layer_alone": 4.39, "with_it": 4.55}, "wavenumbers_cm-1": "136 178 249 321 364 447 568 666 975 1130 1249 3495", "to_the_nearest_spectators_Å": ["H4–I(l) 3.04", "H4–I(l) 3.06", "O1–I(l) 3.21"], "structure_Å": "O1 0.00 0.00 1.54; C2 -0.71 -1.10 1.19; O3 -0.97 -1.83 2.30; H4 -1.49 -2.62 2.04; Mo(s) 1.43 -0.54 0.03; Mo(s) -0.66 1.41 0.06; Mo(s) -1.69 -1.00 -0.71; I(l) -3.43 -4.93 2.39; I(l) 0.46 -4.80 1.17; I(l) 2.65 -1.55 2.48"}, "run_times": ["a search for a fragment's layers with the learned potential PET-MAD (78 atoms): 1,413 s on 16 vCPUs (AMD EPYC).", "anneals by molecular dynamics, and relaxations with a learned potential, and not DFT (72 atoms): 88 s on one shared H100.", "relaxations with a learned potential, and not DFT, 2 runs (72 to 76 atoms): 1 to 2 s each on one shared H100.", "rev-vdW-DF2 relaxation of a slab in our DFT code, 9 runs (72 to 76 atoms): 78 to 237 s each on 16 vCPUs (AMD EPYC, Intel Xeon).", "rev-vdW-DF2 single point on a slab in our DFT code, with a search for lower electronic states, 4 runs (72 to 76 atoms): 29 to 505 s each on 16 vCPUs (AMD EPYC, Intel Xeon).", "a search for a fragment's poses with the learned potential PET-MAD (70 atoms): 281 s on 16 vCPUs (AMD EPYC).", "a search for a fragment's poses among spectators with the learned potential PET-MAD (76 atoms): 310 s on 16 vCPUs (Intel Xeon).", "r²SCAN+rVV10 single point on a slab in our DFT code, with a search for lower electronic states, 2 runs (72 to 76 atoms): 238 to 358 s each on 16 vCPUs (AMD EPYC, Intel Xeon).", "optB88-vdW single point on a slab in our DFT code, with a search for lower electronic states, 2 runs (72 to 76 atoms): 57 to 90 s each on 16 vCPUs (AMD EPYC).", "RPBE single point on a slab in our DFT code, with a search for lower electronic states, 2 runs (72 to 76 atoms): 70 to 104 s each on 16 vCPUs (AMD EPYC, Intel Xeon).", "rev-vdW-DF2 force constants of an adsorbate by finite differences in our DFT code (76 atoms): 520 s on 16 vCPUs (Intel Xeon)."]}